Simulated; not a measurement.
{"series": "Core levels of the products of the adsorption of the chlorosilanes on bare InP(110)", "what_changes": "the number of Cl", "about": "These values are gathered from the members' own records, and the series may have further members that aren't given here. A pair of members is compared in the methods that have both. The methods disagree on it if two put it in opposite orders, each by more than any stated margin, and it's otherwise too close to tell if one is within that margin. Signs are counted likewise. A percentage is null where the mean size is within the margin. Agreement between methods doesn't show that they're right.", "quantities": [{"quantity": "Si 2p3/2 binding energy from the clean face's vacuum level, in eV", "methods_and_checks": ["Plane-wave PAW DFT in VASP 6.6.1, as the difference of total energies with and without a core hole, corrected on a surface for the hole's periodic images. Each functional takes the same structure, which r²SCAN+rVV10 in our DFT code relaxed, mostly from a learned potential's proposal. Each element's binding energies are tied to one measured line, so the functionals' agreement on their size shows little, and it's their changes between members that test them. The runs have a frozen core, and on our test molecules r²SCAN's 2p shifts of Al, Si, P and S were on average 6 to 7% larger than all-electron PySCF's, by up to 0.6 eV, and some metals' were off by as large a share or more. A small shift whose initial- and final-state parts nearly cancel can be off by a larger one. A member with unlike atoms of an element gives the sort that its note names. Unless the quantity names an element, that atom can be of another element from one member to the next, as the one that binds comes first. Outside metals each face has its own zero, its vacuum level, so a change of binding energy between faces includes that of their potentials, and spectra wouldn't show it as it stands. Members can differ in their site and coverage, and their own records have the known errors."], "members": [{"member": "SiH2Cl2", "note": "2p3/2 of Si in ClH2Si, bonded to 2 H and Cl, and to P of the surface; its sort is unchecked against measurements", "r²SCAN": 106.52, "HSE06": 106.55, "PBEsol": 106.36}, {"member": "SiHCl3", "note": "2p3/2 of Si in Cl2HSi, bonded to H and 2 Cl, and to P of the surface; its sort is unchecked against measurements", "r²SCAN": 107.29, "HSE06": 107.34, "PBEsol": 107.08}, {"member": "SiCl4", "note": "2p3/2 of Si in Cl3Si, bonded to 3 Cl, and to P of the surface; its sort is unchecked against measurements", "r²SCAN": 107.91, "HSE06": 107.99, "PBEsol": 107.66}], "agreement": {"margin": 0.1, "all methods": {"on_each_member's_sign": {"agree": 3, "disagree": 0}, "on_each_pair's_order": {"agree": 3, "disagree": 0}}, "HSE06 against r²SCAN": {"on_each_member's_sign": {"agree": 3, "disagree": 0}, "on_each_pair's_order": {"agree": 3, "disagree": 0}, "mean_difference": 0.0533, "mean_absolute_difference_as_percent_of_the_mean_size": 0.0, "mean_absolute_difference_in_changes_between_members_as_percent_of_their_mean_size": 3.6}, "PBEsol against r²SCAN": {"on_each_member's_sign": {"agree": 3, "disagree": 0}, "on_each_pair's_order": {"agree": 3, "disagree": 0}, "mean_difference": -0.207, "mean_absolute_difference_as_percent_of_the_mean_size": 0.2, "mean_absolute_difference_in_changes_between_members_as_percent_of_their_mean_size": 6.5}}}, {"quantity": "shift of the named atom's line from the free molecule's, in eV", "methods_and_checks": ["Plane-wave PAW DFT in VASP 6.6.1, as the difference of total energies with and without a core hole, corrected on a surface for the hole's periodic images. Each functional takes the same structure, which r²SCAN+rVV10 in our DFT code relaxed, mostly from a learned potential's proposal. Each element's binding energies are tied to one measured line, so the functionals' agreement on their size shows little, and it's their changes between members that test them. The runs have a frozen core, and on our test molecules r²SCAN's 2p shifts of Al, Si, P and S were on average 6 to 7% larger than all-electron PySCF's, by up to 0.6 eV, and some metals' were off by as large a share or more. A small shift whose initial- and final-state parts nearly cancel can be off by a larger one. A member with unlike atoms of an element gives the sort that its note names. Unless the quantity names an element, that atom can be of another element from one member to the next, as the one that binds comes first. Outside metals each face has its own zero, its vacuum level, so a change of binding energy between faces includes that of their potentials, and spectra wouldn't show it as it stands. Members can differ in their site and coverage, and their own records have the known errors."], "members": [{"member": "SiH2Cl2", "note": "2p3/2 of Si in ClH2Si, bonded to 2 H and Cl, and to P of the surface; counted from free SiH2Cl2's Si bonded to 2 H and 2 Cl; its sort is unchecked against measurements", "r²SCAN": -2.32, "HSE06": -2.33, "PBEsol": -2.38}, {"member": "SiHCl3", "note": "2p3/2 of Si in Cl2HSi, bonded to H and 2 Cl, and to P of the surface; counted from free SiHCl3's Si bonded to H and 3 Cl; its sort is unchecked against measurements", "r²SCAN": -2.26, "HSE06": -2.26, "PBEsol": -2.3}, {"member": "SiCl4", "note": "2p3/2 of Si in Cl3Si, bonded to 3 Cl, and to P of the surface; counted from free SiCl4's Si bonded to 4 Cl; its sort is unchecked against measurements", "r²SCAN": -2.29, "HSE06": -2.29, "PBEsol": -2.32}], "agreement": {"margin": 0.1, "all methods": {"on_each_member's_sign": {"agree": 3, "disagree": 0}, "on_each_pair's_order": {"agree": 0, "disagree": 0, "too_close_to_tell": 3}}, "HSE06 against r²SCAN": {"on_each_member's_sign": {"agree": 3, "disagree": 0}, "on_each_pair's_order": {"agree": 0, "disagree": 0, "too_close_to_tell": 3}, "mean_difference": -0.00333, "mean_absolute_difference_as_percent_of_the_mean_size": 0.1, "mean_absolute_difference_in_changes_between_members_as_percent_of_their_mean_size": null}, "PBEsol against r²SCAN": {"on_each_member's_sign": {"agree": 3, "disagree": 0}, "on_each_pair's_order": {"agree": 0, "disagree": 0, "too_close_to_tell": 3}, "mean_difference": -0.0433, "mean_absolute_difference_as_percent_of_the_mean_size": 1.9, "mean_absolute_difference_in_changes_between_members_as_percent_of_their_mean_size": null}}}, {"quantity": "Cl 2p3/2 binding energy from the clean face's vacuum level, in eV", "methods_and_checks": ["Plane-wave PAW DFT in VASP 6.6.1, as the difference of total energies with and without a core hole, corrected on a surface for the hole's periodic images. Each functional takes the same structure, which r²SCAN+rVV10 in our DFT code relaxed, mostly from a learned potential's proposal. Each element's binding energies are tied to one measured line, so the functionals' agreement on their size shows little, and it's their changes between members that test them. The runs have a frozen core, and on our test molecules r²SCAN's 2p shifts of Al, Si, P and S were on average 6 to 7% larger than all-electron PySCF's, by up to 0.6 eV, and some metals' were off by as large a share or more. A small shift whose initial- and final-state parts nearly cancel can be off by a larger one. A member with unlike atoms of an element gives the sort that its note names. Unless the quantity names an element, that atom can be of another element from one member to the next, as the one that binds comes first. Outside metals each face has its own zero, its vacuum level, so a change of binding energy between faces includes that of their potentials, and spectra wouldn't show it as it stands. Members can differ in their site and coverage, and their own records have the known errors."], "members": [{"member": "SiH2Cl2", "note": "2p3/2 of Cl, bonded to In of the surface; its sort is unchecked against measurements", "r²SCAN": 202.58, "HSE06": 202.52, "PBEsol": 202.62}, {"member": "SiHCl3", "note": "2p3/2 of Cl, bonded to In of the surface; its sort is unchecked against measurements", "r²SCAN": 202.61, "HSE06": 202.56, "PBEsol": 202.64}, {"member": "SiCl4", "note": "2p3/2 of Cl, bonded to In of the surface; its sort is unchecked against measurements", "r²SCAN": 202.56, "HSE06": 202.5, "PBEsol": 202.59}], "agreement": {"margin": 0.1, "all methods": {"on_each_member's_sign": {"agree": 3, "disagree": 0}, "on_each_pair's_order": {"agree": 0, "disagree": 0, "too_close_to_tell": 3}}, "HSE06 against r²SCAN": {"on_each_member's_sign": {"agree": 3, "disagree": 0}, "on_each_pair's_order": {"agree": 0, "disagree": 0, "too_close_to_tell": 3}, "mean_difference": -0.0567, "mean_absolute_difference_as_percent_of_the_mean_size": 0.0, "mean_absolute_difference_in_changes_between_members_as_percent_of_their_mean_size": null}, "PBEsol against r²SCAN": {"on_each_member's_sign": {"agree": 3, "disagree": 0}, "on_each_pair's_order": {"agree": 0, "disagree": 0, "too_close_to_tell": 3}, "mean_difference": 0.0333, "mean_absolute_difference_as_percent_of_the_mean_size": 0.0, "mean_absolute_difference_in_changes_between_members_as_percent_of_their_mean_size": null}}}, {"quantity": "shift from the substrate's own line, of a surface atom that the species has changed, in eV", "methods_and_checks": ["Plane-wave PAW DFT in VASP 6.6.1, as the difference of total energies with and without a core hole, corrected on a surface for the hole's periodic images. Each functional takes the same structure, which r²SCAN+rVV10 in our DFT code relaxed, mostly from a learned potential's proposal. Each element's binding energies are tied to one measured line, so the functionals' agreement on their size shows little, and it's their changes between members that test them. The runs have a frozen core, and on our test molecules r²SCAN's 2p shifts of Al, Si, P and S were on average 6 to 7% larger than all-electron PySCF's, by up to 0.6 eV, and some metals' were off by as large a share or more. A small shift whose initial- and final-state parts nearly cancel can be off by a larger one. A member with unlike atoms of an element gives the sort that its note names. Unless the quantity names an element, that atom can be of another element from one member to the next, as the one that binds comes first. Outside metals each face has its own zero, its vacuum level, so a change of binding energy between faces includes that of their potentials, and spectra wouldn't show it as it stands. Members can differ in their site and coverage, and their own records have the known errors."], "members": [{"member": "SiH2Cl2", "note": "3d5/2 of surface In bonded to 3 P, and to Cl of the species; its sort is unchecked against measurements", "r²SCAN": 0.08, "HSE06": 0.09, "PBEsol": 0.08}, {"member": "SiHCl3", "note": "3d5/2 of surface In bonded to 3 P, and to Cl of the species; its sort is unchecked against measurements", "r²SCAN": 0.1, "HSE06": 0.1, "PBEsol": 0.09}, {"member": "SiCl4", "note": "3d5/2 of surface In bonded to 3 P, and to Cl of the species; its sort is unchecked against measurements", "r²SCAN": 0.08, "HSE06": 0.09, "PBEsol": 0.08}], "agreement": {"margin": 0.1, "all methods": {"on_each_member's_sign": {"agree": 0, "disagree": 0, "too_close_to_tell": 3}, "on_each_pair's_order": {"agree": 0, "disagree": 0, "too_close_to_tell": 3}}, "HSE06 against r²SCAN": {"on_each_member's_sign": {"agree": 0, "disagree": 0, "too_close_to_tell": 3}, "on_each_pair's_order": {"agree": 0, "disagree": 0, "too_close_to_tell": 3}, "mean_difference": 0.00667, "mean_absolute_difference_as_percent_of_the_mean_size": null, "mean_absolute_difference_in_changes_between_members_as_percent_of_their_mean_size": null}, "PBEsol against r²SCAN": {"on_each_member's_sign": {"agree": 0, "disagree": 0, "too_close_to_tell": 3}, "on_each_pair's_order": {"agree": 0, "disagree": 0, "too_close_to_tell": 3}, "mean_difference": -0.00333, "mean_absolute_difference_as_percent_of_the_mean_size": null, "mean_absolute_difference_in_changes_between_members_as_percent_of_their_mean_size": null}}}]}